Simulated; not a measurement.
{"material": "amorphous Ta₂O₅", "defect": "interstitial Cu", "method": "These results are calculated by density functional theory, in the hybrid HSE06 unless a key names another functional. The film is modelled by 6 periodic cells, with no surface, which were chosen from 8 for a low energy and a wide gap. First the learned potential PET-MAD-S 1.6 quenched them from the melt at about 70 K/ps, with springs to keep hot anions from pairing. r²SCAN then aged each by keeping whichever of over 100 local disturbances lowered it, and r²SCAN+rVV10 relaxed it to zero stress. Plain r²SCAN then relaxed its atoms once more. Each site is a random hollow of a cell. The film only relaxes about the defect, and isn't melted or annealed with it, so an impurity that was there during growth may be bonded otherwise. The search can move the defect by a bond or more, and to another place at each charge. Our plane-wave PAW DFT code relaxed each charge at fixed volume and spin, first in r²SCAN (500 eV) from distorted starts and from the neighbouring charges' structures, and then in HSE06 (450 eV) from the best of those, at Γ. Spin–orbit coupling and zero-point motion are left out. Charged cells have Kumagai and Oba's correction, and vertical levels that of Gake et al., both in our own code, with the film's dielectric constants from perturbation theory in r²SCAN, at Γ in one to three of its cells.", "known_error": "In our tests, mostly on vacancies, H and main-group guests in oxides and nitrides, a site's thermodynamic level in HSE06 moved by 0.05 eV in VASP at the same structures (root mean square), by 0.2 in a cell four times as large, and by 0.2 with 60% more starts, which moved a mean of six sites by 0.1. Most hardly moved, and a few by 1 eV or more. Those starts moved HSE06's vertical levels by 0.4 eV, and formation energies in both HSE06 and r²SCAN by 0.2, apart from two sites in Si₃N₄. Where we compared them, HSE06's gaps of such cells lay from about 1.5 eV under measured ones (SiO₂ and AlN) to about 1 over (Nb₂O₅), so whether a level near an edge is in a real film's gap isn't settled.", "check_against_measurements": "In HSE06, eleven vertical levels in amorphous oxides were 0.9 eV from measured absorption, photoemission and detrapping energies (root mean square), which misses our bar of 0.6, though an absorption also has the attraction that these leave out. The error in a change was 1.2 eV, against 2.1 for predicting none. HSE06's thermodynamic levels in two silicate glasses failed against redox potentials in melts: under 80% of pairs were in order, and changes were worse than predicting none. A melt compensates each charge and these cells don't, and the errors follow the defect's charge, by about 1 eV for each unit.", "definitions": "A level is the Fermi level at which two relaxed charges are equal in energy, whatever barrier lies between them. A vertical level keeps the atoms of its first charge, and has no attraction between electron and hole. Each method's edges are its own highest filled and lowest empty levels of the same cell with nothing added. They can be tail states, and they and the film's own traps can lie on the miscoordinated atoms that a fast quench leaves. U is the level at which a charge gains an electron less that at which it loses one. It is given only at sites where every carrier is on or beside the defect, and the spin on the Cu changes in both steps with no bond between anions made or broken, so its mean needn't be the difference of the mean levels. A carrier counts as spread if under about half of it lies in a sphere of 15 atoms' volume. So small a cell can't hold a shallow, hydrogen-like state. A state with no unpaired electron is spin-restricted. Each method has its own state of each charge, which is the lowest that it found, except that one with a spread carrier has to be 0.7 eV lower to count, and one with a carrier trapped elsewhere 0.5 eV. Charges that weren't tried can be lower, as the film itself can trap further carriers. A bond is any contact within 0.45 Å of the covalent radii's sum that no third atom bridges at over 80°. Formation energies have the Fermi level at the method's own valence edge, and exchange atoms with fcc Cu. They leave out what the glass itself gained, where undoing the defect shows a gain. If the Cu held all the change, its formal valence would be the charge. An atom's spin or share is that in its Voronoi cell.", "charges_tried": ["+3", "+2", "+1", "0", "−1"], "site": "1 of 6", "place_angstrom": [7.75, 9.8, 5.55], "the_host_cells_atoms_by_number_of_bonds_in_r2scan": {"O": {"2": 53, "3": 22}, "Ta": {"5": 9, "6": 20, "7": 1}}, "structure_before_relaxing_made_from_the_r2scan_host": {"lattice_angstrom": [[11.413, -0.349, -0.217], [-0.349, 11.32, 0.13], [-0.217, 0.13, 11.125]], "positions_angstrom": {"O1": [8.39, 8.03, 9.64], "O2": [5.21, 3.06, 1.51], "O3": [7.69, 10.3, 8.72], "O4": [4.25, 1.83, 8.13], "O5": [6.27, 1.08, 4.28], "O6": [5.85, 6.81, 9.1], "O7": [4.13, 5.44, 6.31], "O8": [10.69, 1.02, 4.06], "O9": [8.63, 0.53, 6.04], "O10": [5.92, 9.08, 10.5], "O11": [3.2, 9.25, 10.87], "O12": [-0.06, 3.34, 7.17], "O13": [9.57, 10.36, 0.02], "O14": [6.86, 10.73, 1.04], "O15": [0.57, 10.47, 2.25], "O16": [1.5, 1.7, 1.94], "O17": [8.65, 8.27, 1.44], "O18": [6.28, 3.87, 9.94], "O19": [6.14, 5.51, 0.68], "O20": [3.11, 7.39, 8.04], "O21": [9.28, 5.94, 2.8], "O22": [1.87, -0.03, 10.65], "O23": [9.98, 3.54, 9.46], "O24": [7.25, 4.32, 3.04], "O25": [9.88, 3.52, 2.8], "O26": [8.43, 2.85, 4.96], "O27": [3.79, 1.83, 3.54], "O28": [4.26, 0.06, 5.82], "O29": [0.79, 9.4, 8.11], "O30": [2.76, 4.32, 2.14], "O31": [4.85, 0.27, 10.2], "O32": [7.99, 2.65, 7.74], "O33": [5.07, 8.6, 1.82], "O34": [8.62, 4.3, 0.26], "O35": [10.56, 4.83, 5.13], "O36": [10.38, 7.06, 7.51], "O37": [-0.1, 9.56, 10.89], "O38": [4.64, -0.11, 1.82], "O39": [7.36, 7.9, 7.12], "O40": [9.51, 7.58, 5.26], "O41": [2.03, 5.76, 4.74], "O42": [10.84, 8.05, 3.03], "O43": [1.51, 5.67, 7.2], "O44": [3.31, 2.27, -0.01], "O45": [3.38, 6.04, 10.67], "O46": [-0.06, 10.22, 5.11], "O47": [5.37, 9.81, 4.08], "O48": [7.79, 2.05, 1.37], "O49": [1.08, 4.5, 9.56], "O50": [0.58, 5.94, 2.25], "O51": [5.66, 3.14, 6.14], "O52": [4.26, 6.37, 3.05], "O53": [8.23, 5.36, 8.29], "O54": [10.3, 0.76, 1.53], "O55": [6.51, 0.71, 7.27], "O56": [1.75, 1.97, 8.68], "O57": [1.31, 8.18, 5.63], "O58": [0.87, 3.44, 4.14], "O59": [4.16, 7.89, 5.22], "O60": [0.0, 1.75, 10.65], "O61": [-0.08, 3.71, 1.16], "O62": [7.08, 7.5, 3.71], "O63": [2.76, 10.75, 8.67], "O64": [1.24, 7.51, 9.92], "O65": [10.34, 6.47, 0.13], "O66": [8.16, 1.45, 9.95], "O67": [2.15, 7.98, 2.87], "O68": [8.76, 9.84, 3.85], "O69": [7.89, 5.47, 5.55], "O70": [9.85, 9.88, 6.76], "O71": [5.2, 9.53, 7.87], "O72": [10.32, 0.97, 8.2], "O73": [2.59, 10.44, 4.03], "O74": [3.85, 4.58, 8.75], "O75": [2.52, 3.27, 6.22], "Ta76": [1.1, 9.34, 3.69], "Ta77": [3.37, 2.61, 1.91], "Ta78": [4.61, 0.02, 3.74], "Ta79": [1.64, 9.44, 9.86], "Ta80": [-0.04, 2.52, 2.77], "Ta81": [3.16, 1.22, 9.7], "Ta82": [8.88, 4.51, 4.22], "Ta83": [5.29, 7.96, 3.55], "Ta84": [5.01, 10.03, 0.52], "Ta85": [5.13, 5.49, 10.12], "Ta86": [-0.27, 8.85, 6.7], "Ta87": [9.63, 10.88, 5.09], "Ta88": [9.72, 8.22, -0.1], "Ta89": [4.08, 3.7, 7.03], "Ta90": [6.92, 3.82, 1.33], "Ta91": [2.92, 6.97, 6.23], "Ta92": [0.11, 2.85, 9.08], "Ta93": [0.8, 4.33, 5.88], "Ta94": [10.36, 4.92, 1.32], "Ta95": [4.39, 11.24, 7.65], "Ta96": [8.16, 3.8, 9.28], "Ta97": [2.38, 6.06, 2.94], "Ta98": [8.63, 6.63, 6.84], "Ta99": [8.56, 0.57, 0.56], "Ta100": [8.53, 0.69, 8.09], "Ta101": [6.61, 8.67, 8.83], "Ta102": [0.32, 0.05, 0.55], "Ta103": [9.0, 7.9, 3.32], "Ta104": [2.12, 6.02, 9.21], "Ta105": [7.01, 1.89, 5.72], "Cu106": [7.75, 9.8, 5.55]}}, "gap_in_hse06_ev": 4.85, "gap_in_r2scan_ev": 3.75, "levels": [{"charges": "+3/+2", "above_valence_edge_in_hse06_ev": 0.39, "below_conduction_edge_in_hse06_ev": 4.46, "above_valence_edge_in_r2scan_ev": 0.18}, {"charges": "+2/+1", "above_valence_edge_in_hse06_ev": 2.19, "below_conduction_edge_in_hse06_ev": 2.66, "above_valence_edge_in_r2scan_ev": 1.33}, {"charges": "+1/0", "above_valence_edge_in_hse06_ev": 4.3, "below_conduction_edge_in_hse06_ev": 0.55, "above_valence_edge_in_r2scan_ev": 3.48, "notes_on_hse06": ["Here a carrier lies mainly on the film's atoms beyond the defect's first neighbours at charge 0, in a trap that the film has anyway or that the defect made."]}, {"charges": "0/−1", "above_valence_edge_in_hse06_ev": 4.37, "below_conduction_edge_in_hse06_ev": 0.48, "above_valence_edge_in_r2scan_ev": 3.59, "notes_on_hse06": ["Here a carrier lies mainly on the film's atoms beyond the defect's first neighbours at charge 0 and −1, in a trap that the film has anyway or that the defect made."]}], "vertical_levels": [{"from_charge": "+3", "to_charge": "+2", "above_valence_edge_in_hse06_ev": 1.73, "below_conduction_edge_in_hse06_ev": 3.12}, {"from_charge": "+2", "to_charge": "+1", "above_valence_edge_in_hse06_ev": 3.66, "below_conduction_edge_in_hse06_ev": 1.2}, {"from_charge": "+1", "to_charge": "+2", "above_valence_edge_in_hse06_ev": 0.92, "below_conduction_edge_in_hse06_ev": 3.93}], "u_by_charge_in_hse06_ev": {"+2": 1.8}, "states_in_hse06": [{"charge": "+3", "unpaired_electrons": 0, "carriers": "on or beside the defect", "lowest_of_the_charges_tried_at_fermi_levels": "below 0.39 eV", "formation_energy_in_r2scan_ev": -3.13, "correction_included_in_hse06_ev": 1.19, "bonds_of_the_added_Cu": "O at 1.76, O at 1.80, O at 1.85, O at 1.86 Å", "other_minima": [{"uncorrected_energy_over_this_in_hse06_ev": -0.35, "unpaired_electrons": 2, "carriers": "some trapped elsewhere in the film"}, {"uncorrected_energy_over_this_in_hse06_ev": 0.26, "unpaired_electrons": 0}], "unpaired_electrons_tried_in_either_method": [0, 2], "starts": {"HSE06": 3, "r²SCAN": 21}, "largest_force_ev_per_angstrom": 0.034, "relaxed_positions_of_atoms_that_moved_over_0.15_angstrom": {"O10": [5.83, 9.12, 10.38], "O28": [4.53, -0.14, 5.98], "O30": [2.75, 4.46, 2.06], "O31": [4.89, 0.25, 10.04], "O47": [5.05, 9.68, 4.19], "O55": [6.56, 0.73, 7.41], "O57": [1.45, 8.23, 5.71], "O59": [4.54, 7.75, 5.44], "O67": [2.25, 8.06, 2.99], "O71": [5.15, 9.43, 7.76], "O73": [2.54, 10.64, 4.15], "Ta77": [3.32, 2.75, 1.86], "Ta78": [4.5, 0.22, 3.68], "Ta83": [5.32, 7.81, 3.46], "Ta95": [4.49, 11.3, 7.99], "Cu106": [4.83, 9.46, 5.93]}}, {"charge": "+2", "unpaired_electrons": 1, "carriers": "on or beside the defect", "lowest_of_the_charges_tried_at_fermi_levels": "above 0.39 eV and below 2.19 eV", "formation_energy_in_r2scan_ev": -2.96, "correction_included_in_hse06_ev": 0.66, "bonds_of_the_added_Cu": "O at 1.85, O at 1.90, O at 1.94, O at 2.10 Å", "atoms_with_most_spin": [{"atom": "Cu106", "spin": 0.72}], "other_minima": [{"uncorrected_energy_over_this_in_hse06_ev": 0.13, "unpaired_electrons": 1}], "unpaired_electrons_tried_in_either_method": [1], "starts": {"HSE06": 2, "r²SCAN": 16}, "largest_force_ev_per_angstrom": 0.035, "relaxed_positions_of_atoms_that_moved_over_0.15_angstrom": {"O28": [4.41, -0.11, 5.93], "O59": [4.3, 7.81, 5.27], "Ta83": [5.29, 7.84, 3.41], "Ta95": [4.42, 11.3, 7.84], "Cu106": [5.16, 9.42, 5.94]}}, {"charge": "+1", "unpaired_electrons": 0, "carriers": "on or beside the defect", "lowest_of_the_charges_tried_at_fermi_levels": "above 2.19 eV and below 4.30 eV", "formation_energy_in_r2scan_ev": -1.62, "correction_included_in_hse06_ev": 0.24, "bonds_of_the_added_Cu": "O at 1.97, O at 1.99, O at 2.06, O at 2.41 Å", "other_minima": [{"uncorrected_energy_over_this_in_hse06_ev": 0.08, "unpaired_electrons": 0}], "unpaired_electrons_tried_in_either_method": [0, 2], "starts": {"HSE06": 2, "r²SCAN": 18}, "largest_force_ev_per_angstrom": 0.028, "relaxed_positions_of_atoms_that_moved_over_0.15_angstrom": {"Cu106": [7.06, 10.59, 3.14]}}, {"charge": "0", "unpaired_electrons": 1, "carriers": "some trapped elsewhere in the film", "lowest_of_the_charges_tried_at_fermi_levels": "above 4.30 eV and below 4.37 eV", "formation_energy_in_r2scan_ev": 1.86, "bonds_of_the_added_Cu": "O at 1.94, O at 1.94, O at 2.08 Å", "atoms_with_most_spin": [{"atom": "Ta103", "spin": 0.37, "from_the_added_atom_angstrom": 3.3, "bonds": "O at 1.88, O at 2.00, O at 2.01, O at 2.01, O at 2.03, O at 2.18 Å"}, {"atom": "Ta82", "spin": 0.23, "from_the_added_atom_angstrom": 5.8, "bonds": "O at 1.92, O at 1.93, O at 1.94, O at 2.03, O at 2.03, O at 2.05 Å"}], "unpaired_electrons_tried_in_either_method": [1], "starts": {"HSE06": 3, "r²SCAN": 22}, "largest_force_ev_per_angstrom": 0.018, "relaxed_positions_of_atoms_that_moved_over_0.15_angstrom": {"O21": [9.34, 5.88, 2.63], "O42": [10.86, 7.96, 3.17], "Ta103": [9.02, 7.69, 3.42], "Cu106": [7.16, 10.42, 3.03]}}, {"charge": "−1", "unpaired_electrons": 0, "carriers": "some trapped elsewhere in the film", "lowest_of_the_charges_tried_at_fermi_levels": "above 4.37 eV", "formation_energy_in_r2scan_ev": 5.45, "correction_included_in_hse06_ev": -0.07, "bonds_of_the_added_Cu": "O at 1.90, O at 1.91, O at 2.15 Å", "trapped_pairs": [{"what": "a pair of electrons", "mainly_on": [{"atom": "Ta103", "share": 0.31, "from_the_added_atom_angstrom": 3.3, "bonds": "O at 1.91, O at 2.00, O at 2.01, O at 2.06, O at 2.06, O at 2.29 Å"}, {"atom": "Ta82", "share": 0.27, "from_the_added_atom_angstrom": 6.0, "bonds": "O at 1.94, O at 2.00, O at 2.00, O at 2.00, O at 2.04, O at 2.09 Å"}]}], "unpaired_electrons_tried_in_either_method": [0], "starts": {"HSE06": 3, "r²SCAN": 27}, "largest_force_ev_per_angstrom": 0.017, "relaxed_positions_of_atoms_that_moved_over_0.15_angstrom": {"O17": [8.79, 8.13, 1.48], "O21": [9.42, 5.85, 2.5], "O26": [8.32, 3.05, 4.95], "O35": [10.68, 4.86, 5.01], "O40": [9.56, 7.63, 5.44], "O42": [10.89, 7.92, 3.24], "O50": [0.68, 5.89, 2.04], "O53": [8.21, 5.39, 8.44], "O65": [10.41, 6.42, -0.03], "O68": [8.71, 9.76, 4.04], "O69": [8.04, 5.51, 5.71], "Ta82": [8.97, 4.75, 4.1], "Ta94": [10.43, 4.84, 1.11], "Ta103": [9.02, 7.57, 3.45], "Cu106": [7.26, 10.34, 2.97]}}]}